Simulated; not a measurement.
{"material": "amorphous SiO₂/largely crystalline HfO₂ with an oxide layer of 75% Ta and 25% Sr", "family": "dipole layers between amorphous silica and largely crystalline hafnia", "design": {"dopant": "Ta", "codopant": "Sr", "share": 25}, "added_cations_1e14_per_cm2": {"Sr": 1.81, "Ta": 5.44}, "method": "Learned potentials made this structure. NEP89 quenched the two films, and PET-MAD relaxed them, and then, with every mass set to 25 u, melted the middle of the stack at 5000 K, held it at 3200 K for 4.5 ps, cooled it to 1400 K in 9 ps and then to 100 K, and relaxed it. r²SCAN at 500 eV (PAW, Γ point, dipole correction) then relaxed it for up to 12 steps, towards 0.12 eV/Å. Atoms tagged 0 stayed where the potentials put them, and those tagged 2 moved as one body. The undoped stacks' and crystalline oxides' values were calculated beforehand in the DFT code, with the same PAW files. A threshold shift is the vacuum step of a blank, which is the same stack with a layer of HfO₂, less this stack's.", "check_against_measurements": "This method missed its check: for six elements, differences between mean shifts were 0.32 V off, where 0.25 was allowed and predicting no change gives 0.44. That supports a large change's direction, and not its size. The other quantities are unchecked. Measured with Sr alone, in other stacks: the most negative of five caps of unknown dose (Kirsch et al., Applied Physics Letters, 2008), whose shifts were 0.25 to 0.6 V in size (Sivasubramani et al., VLSI Symposium 2007).", "limits": "There is no silicon channel, gate metal or fixed charge, and the layer was put at the interface by hand. The potentials have no explicit long-range electrostatics. PET-MAD's energies favour large dipoles more than r²SCAN's do, so it probably exaggerates differences between layers. The slab's free faces can set its gap. The melt's height is fixed by an assumed volume for each oxide, which the added thickness mostly repeats.", "note": "This is one small glass. Its step scatters from glass to glass by 0.6 to 1.2 V, depending on the layer, so only the mean of many is a prediction. A state's shares are as the DFT code divides it among the atoms, and another division would give other shares.", "zero_of_the_shifts": "The blank only adds HfO₂ to HfO₂, which should shift nothing, yet its vacuum step lies 0.26 ± 0.05 V from that of the stack with no layer, for an unknown cause. So the zero of these shifts is unsure by about that much, and those from the blank were mostly more negative than the measured ones.", "threshold_shift_of_all_cells_V": {"mean": -0.465, "standard_error": 0.065, "cells": 127, "mean_from_the_stack_with_no_layer": -0.205}, "r2SCAN": {"vacuum_step_hafnia_less_silica_eV": -1.699, "slab_gap_eV": 4.074, "highest_filled_state_shares": {"Si": 0.0, "O": 0.96, "Hf": 0.02, "Ta": 0.01, "Sr": 0.0}, "lowest_empty_state_shares": {"Si": 0.0, "O": 0.37, "Hf": 0.21, "Ta": 0.42, "Sr": 0.0}, "threshold_shift_V": -0.08, "largest_force_left_eV_per_angstrom": 0.105, "dopants": {"Sr": {"effective_coordination_number": 6.32, "oxygen_bond_angstrom": 2.696, "share_of_its_oxygens_on_Si": 0.23, "share_of_its_oxygens_on_Hf": 0.62}, "Ta": {"effective_coordination_number": 4.94, "oxygen_bond_angstrom": 1.93, "share_of_its_oxygens_on_Si": 0.2, "share_of_its_oxygens_on_Hf": 0.48}}, "Si_O_Si_bridges": 45, "oxygens_on_one_Si": 6, "O_O_bonds": 0}, "structure_from_the_learned_potentials": {"cell_angstrom": [10.5, 10.5, 30.0], "elements": "Si O O Si O O O O O O O O O O Si O O O O Si O Si O Si O O O Si O O Si O Si Si O O O O O Si O O Si Si Si Si Si O O O O O O Si Si O O O Si Si Si Si O O O O O O Si Si O O O O O Hf O O Hf Hf O O O Hf Hf O Hf O Hf O O Hf O O O O O O O O O O Hf Hf O Hf O Hf Hf Hf O O Hf O O O O O O O O Hf O O O O O O Hf O O Hf O Hf Hf O Hf O Hf Hf Hf O O O Ta Ta O O O O O Ta O O O Ta O Ta O O O Sr O O O Ta O O Sr", "tags": "0110000011001011011111110101001001100110111010111110011011000011000001101222211212122212221112222212212111211111211122111211212112221111222121221111111111111111111111111", "positions_angstrom": [[5.218, 5.362, 8.202], [1.496, 6.492, 12.104], [8.58, 3.714, 9.581], [4.324, 3.213, 6.314], [1.137, 1.319, 6.129], [6.629, 0.207, 6.332], [0.399, 10.289, 8.283], [4.559, 6.758, 7.643], [3.384, 3.407, 10.178], [0.859, 0.273, 14.699], [2.836, 3.386, 5.672], [2.194, 7.564, 6.859], [0.908, 8.066, 10.02], [7.838, 1.337, 8.449], [1.879, 3.082, 9.59], [9.74, 6.056, 10.377], [4.456, 1.588, 6.442], [9.097, 9.272, 10.053], [4.872, 7.934, 15.966], [8.854, 1.377, 12.561], [5.321, 6.822, 12.096], [4.367, 9.853, 9.647], [3.547, 0.329, 10.63], [4.943, 3.812, 10.517], [0.028, 6.51, 5.711], [1.323, 9.989, 11.869], [10.154, 7.907, 7.864], [0.328, 7.026, 11.125], [5.563, 3.87, 5.437], [4.366, 4.037, 7.736], [1.238, 2.593, 13.425], [4.326, 9.26, 6.491], [7.028, 4.199, 6.139], [9.771, 4.789, 9.327], [9.948, 7.948, 12.172], [3.38, 8.829, 8.855], [7.637, 2.713, 6.347], [5.372, 8.969, 10.531], [1.375, 1.715, 10.292], [1.472, 2.885, 6.408], [3.517, 5.604, 13.655], [7.38, 8.47, 11.99], [5.756, 8.38, 11.986], [0.607, 7.782, 6.541], [1.896, 5.53, 13.383], [0.201, 0.11, 6.662], [8.825, 9.023, 11.647], [5.271, 5.248, 9.787], [1.642, 2.669, 14.966], [6.019, 5.509, 14.266], [5.101, 4.168, 12.091], [1.792, 2.91, 8.0], [9.182, 0.542, 6.351], [5.02, 5.523, 12.995], [7.694, 2.351, 9.751], [9.522, 5.233, 7.76], [6.114, 2.758, 10.041], [2.386, 1.699, 12.662], [10.381, 8.952, 9.096], [7.81, 1.194, 6.847], [5.103, 0.162, 6.884], [3.623, 8.076, 7.43], [0.743, 4.231, 9.768], [8.336, 1.611, 11.036], [5.194, 0.178, 8.491], [0.514, 9.245, 5.827], [6.644, 5.122, 7.434], [0.252, 3.848, 5.935], [9.777, 5.136, 6.173], [2.162, 0.761, 11.36], [1.406, 4.103, 12.841], [8.309, 4.967, 5.452], [0.092, 10.185, 20.721], [5.343, 8.493, 22.738], [5.344, 5.774, 22.554], [1.846, 7.028, 24.135], [1.845, 5.774, 22.554], [7.258, 2.01, 17.412], [8.766, 5.992, 20.478], [5.341, 1.773, 24.127], [7.121, 9.847, 20.964], [3.591, 0.48, 24.492], [3.632, 9.768, 20.961], [7.092, 9.61, 23.024], [0.093, 4.365, 23.041], [1.84, 3.248, 22.745], [3.634, 8.429, 19.249], [7.089, 2.92, 24.561], [8.84, 1.773, 24.129], [8.842, 3.251, 22.748], [0.408, 10.429, 17.326], [3.328, 3.286, 19.218], [7.093, 4.553, 20.877], [7.092, 8.174, 24.557], [1.836, 0.524, 22.54], [8.847, 5.779, 22.56], [8.839, 0.526, 22.541], [1.845, 8.495, 22.737], [10.352, 7.286, 20.274], [0.09, 2.919, 24.563], [5.341, 0.522, 22.539], [5.882, 3.144, 15.329], [3.592, 4.363, 23.034], [1.987, 0.677, 20.465], [0.119, 4.686, 20.785], [5.3, 5.831, 20.303], [3.594, 8.176, 24.556], [1.739, 6.116, 20.405], [7.181, 3.411, 18.888], [1.83, 1.295, 16.394], [2.61, 8.728, 14.095], [3.513, 4.616, 20.905], [5.343, 7.026, 24.136], [8.847, 4.684, 18.902], [1.871, 7.468, 18.76], [3.828, 1.697, 20.306], [7.089, 0.478, 24.496], [3.596, 5.731, 24.508], [7.106, 6.954, 19.982], [8.782, 10.012, 18.775], [3.088, 2.547, 17.418], [3.594, 9.611, 23.02], [1.383, 2.405, 19.68], [1.896, 4.764, 18.872], [7.094, 5.731, 24.514], [3.188, 10.374, 16.108], [8.844, 8.497, 22.746], [2.136, 9.914, 18.972], [8.632, 0.622, 20.456], [5.343, 3.247, 22.742], [0.101, 5.732, 24.517], [1.839, 1.773, 24.128], [1.28, 5.897, 14.831], [5.408, 0.37, 20.401], [9.216, 1.026, 17.407], [3.576, 7.115, 20.765], [0.094, 9.613, 23.022], [0.088, 0.478, 24.497], [8.846, 7.03, 24.142], [0.289, 8.872, 18.752], [7.092, 4.365, 23.039], [5.225, 9.669, 18.842], [3.59, 2.92, 24.557], [0.098, 8.176, 24.556], [0.13, 3.814, 18.647], [6.97, 1.535, 15.332], [0.128, 5.098, 17.182], [9.188, 2.239, 19.301], [9.8, 7.699, 17.411], [7.56, 1.575, 13.495], [8.65, 5.981, 15.234], [7.282, 4.533, 15.451], [4.793, 6.844, 18.563], [0.166, 2.503, 17.268], [9.234, 10.268, 12.615], [10.253, 6.536, 15.946], [5.642, 0.227, 15.28], [0.89, 9.304, 13.696], [6.837, 4.932, 17.186], [8.461, 3.132, 15.387], [5.224, 4.118, 19.02], [4.219, 5.541, 16.423], [10.203, 2.175, 12.958], [8.334, 0.258, 15.854], [5.105, 9.194, 13.191], [4.294, 9.35, 14.975], [6.835, 1.781, 20.141], [10.438, 8.12, 14.823], [6.904, 8.194, 17.822]]}, "structure_after_r2SCAN": {"cell_angstrom": [10.5, 10.5, 30.0], "elements": "Si O O Si O O O O O O O O O O Si O O O O Si O Si O Si O O O Si O O Si O Si Si O O O O O Si O O Si Si Si Si Si O O O O O O Si Si O O O Si Si Si Si O O O O O O Si Si O O O O O Hf O O Hf Hf O O O Hf Hf O Hf O Hf O O Hf O O O O O O O O O O Hf Hf O Hf O Hf Hf Hf O O Hf O O O O O O O O Hf O O O O O O Hf O O Hf O Hf Hf O Hf O Hf Hf Hf O O O Ta Ta O O O O O Ta O O O Ta O Ta O O O Sr O O O Ta O O Sr", "tags": "0110000011001011011111110101001001100110111010111110011011000011000001101222211212122212221112222212212111211111211122111211212112221111222121221111111111111111111111111", "positions_angstrom": [[5.218, 5.362, 8.202], [1.442, 6.498, 12.093], [8.549, 3.731, 9.576], [4.324, 3.213, 6.314], [1.137, 1.319, 6.129], [6.629, 0.207, 6.332], [0.399, 10.289, 8.283], [4.559, 6.758, 7.643], [3.362, 3.419, 10.171], [0.757, 0.274, 14.602], [2.836, 3.386, 5.672], [2.194, 7.564, 6.859], [0.896, 8.059, 10.018], [7.838, 1.337, 8.449], [1.858, 3.108, 9.582], [9.691, 6.064, 10.371], [4.456, 1.588, 6.442], [9.072, 9.249, 10.036], [4.734, 7.954, 15.917], [8.779, 1.371, 12.516], [5.175, 6.846, 12.005], [4.345, 9.876, 9.637], [3.499, 0.347, 10.606], [4.926, 3.807, 10.501], [0.028, 6.51, 5.711], [1.239, 10.016, 11.8], [10.154, 7.907, 7.864], [0.286, 7.025, 11.107], [5.563, 3.87, 5.437], [4.366, 4.037, 7.736], [1.156, 2.588, 13.377], [4.326, 9.26, 6.491], [7.028, 4.199, 6.139], [9.746, 4.796, 9.324], [9.912, 7.957, 12.153], [3.38, 8.829, 8.855], [7.637, 2.713, 6.347], [5.372, 9.03, 10.525], [1.329, 1.748, 10.274], [1.472, 2.885, 6.408], [3.433, 5.576, 13.613], [7.335, 8.394, 11.97], [5.704, 8.379, 11.958], [0.607, 7.782, 6.541], [1.811, 5.515, 13.354], [0.201, 0.11, 6.662], [8.76, 9.002, 11.621], [5.277, 5.24, 9.782], [1.542, 2.672, 14.921], [5.93, 5.613, 14.189], [5.065, 4.178, 12.072], [1.792, 2.91, 8.0], [9.182, 0.542, 6.351], [4.927, 5.553, 12.928], [7.676, 2.358, 9.729], [9.522, 5.233, 7.76], [6.097, 2.751, 10.037], [2.325, 1.699, 12.64], [10.381, 8.952, 9.096], [7.81, 1.194, 6.847], [5.103, 0.162, 6.884], [3.623, 8.076, 7.43], [0.73, 4.266, 9.752], [8.335, 1.59, 10.978], [5.194, 0.178, 8.491], [0.514, 9.245, 5.827], [6.644, 5.122, 7.434], [0.252, 3.848, 5.935], [9.777, 5.136, 6.173], [2.108, 0.778, 11.324], [1.315, 4.098, 12.79], [8.309, 4.967, 5.452], [-0.13, 10.143, 20.565], [5.115, 8.46, 22.598], [5.116, 5.741, 22.413], [1.618, 6.995, 23.995], [1.617, 5.742, 22.413], [7.079, 2.02, 17.263], [8.546, 5.963, 20.349], [5.113, 1.74, 23.986], [6.896, 9.816, 20.83], [3.363, 0.447, 24.351], [3.407, 9.72, 20.815], [6.864, 9.578, 22.883], [-0.135, 4.332, 22.901], [1.612, 3.215, 22.604], [3.413, 8.394, 19.1], [6.861, 2.887, 24.421], [8.612, 1.74, 23.989], [8.614, 3.218, 22.608], [0.195, 10.388, 17.199], [3.126, 3.258, 19.114], [6.87, 4.51, 20.738], [6.864, 8.142, 24.417], [1.608, 0.491, 22.4], [8.619, 5.746, 22.419], [8.611, 0.493, 22.4], [1.617, 8.462, 22.597], [10.132, 7.244, 20.155], [-0.138, 2.886, 24.422], [5.113, 0.489, 22.399], [5.745, 3.23, 15.18], [3.364, 4.33, 22.893], [1.778, 0.64, 20.326], [-0.099, 4.649, 20.663], [5.074, 5.799, 20.169], [3.366, 8.143, 24.416], [1.511, 6.095, 20.274], [6.972, 3.398, 18.762], [1.667, 1.273, 16.323], [2.526, 8.742, 14.001], [3.305, 4.584, 20.781], [5.116, 6.994, 23.996], [8.643, 4.652, 18.796], [1.637, 7.445, 18.631], [3.611, 1.654, 20.176], [6.861, 0.445, 24.356], [3.368, 5.698, 24.368], [6.878, 6.921, 19.885], [8.548, 9.99, 18.627], [2.928, 2.524, 17.318], [3.366, 9.578, 22.879], [1.172, 2.369, 19.564], [1.692, 4.732, 18.766], [6.866, 5.698, 24.373], [3.038, 10.356, 16.055], [8.616, 8.464, 22.605], [1.932, 9.9, 18.821], [8.398, 0.588, 20.308], [5.115, 3.214, 22.602], [-0.127, 5.699, 24.376], [1.611, 1.74, 23.988], [1.206, 5.88, 14.805], [5.187, 0.323, 20.259], [9.024, 1.008, 17.273], [3.351, 7.086, 20.625], [-0.134, 9.58, 22.881], [-0.14, 0.445, 24.356], [8.618, 6.997, 24.002], [0.068, 8.864, 18.631], [6.864, 4.332, 22.898], [5.014, 9.619, 18.707], [3.362, 2.888, 24.417], [-0.13, 8.143, 24.415], [-0.078, 3.774, 18.545], [6.817, 1.602, 15.195], [-0.082, 5.07, 17.091], [8.98, 2.216, 19.187], [9.571, 7.666, 17.319], [7.439, 1.625, 13.37], [8.545, 6.016, 15.082], [7.166, 4.596, 15.36], [4.567, 6.792, 18.435], [-0.015, 2.466, 17.159], [9.135, 10.255, 12.595], [10.122, 6.534, 15.864], [5.491, 0.292, 15.223], [0.802, 9.298, 13.612], [6.69, 4.963, 17.097], [8.325, 3.187, 15.287], [5.013, 4.093, 18.88], [4.054, 5.465, 16.299], [10.123, 2.164, 12.926], [8.219, 0.343, 15.651], [5.072, 9.187, 13.175], [4.184, 9.371, 14.923], [6.607, 1.726, 19.955], [10.377, 8.124, 14.78], [6.708, 8.122, 17.694]]}, "run_times": ["melt and quench of 2 cells with the learned potential PET-MAD, 64 runs (169 atoms): 2,132 to 3,980 s each on 4 vCPUs (AMD EPYC, Intel Xeon).", "r²SCAN relaxation, 128 runs (169 atoms): 130 to 752 s each on 16 vCPUs (AMD EPYC, Intel Xeon).", "HSE06 single point, 4 runs (169 atoms): 419 to 652 s each on 16 vCPUs (AMD EPYC)."]}